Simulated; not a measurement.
{"material": "Fm-3m HfN(100) on Pm-3m ScAl₃(100)", "family": "joints between two conductors", "design": {"substrate": "ScAl3", "film": "HfN", "fit": 1}, "method": "One abrupt interface between two stoichiometric slabs in vacuum, at 0 K, with the film strained to the substrate. Indices are on the axes of each space group's standard setting. Each crystal was relaxed beforehand in r²SCAN+rVV10 in VASP. The learned potential PET-MAD ranked its faces and endings, and with D3 chose the arrangement, and but for magnetic metals and some other magnets set the film's thinning and inner displacements and each slab's far face, which DFT holds as they are. r²SCAN+rVV10 in our DFT code (PAW, 480 eV, dipole correction) relaxed up to 6 Å on each side of the interface, and the same atoms of each slab alone, for up to three pairs of endings. The values are those of the pair with the highest work of separation less the cost of its two cuts, which is the potential's less what the bare slabs gain in DFT.", "check_against_measurements": {"summary": "The works were compared with published values for 30 pairs. The 6 pairs of solid elements, whose values rest on estimated surface energies, were 0.27 J/m² off (root mean square), but the 24 of a metal on a carbide, nitride or boride, mostly measured as liquid drops and then raised by 28% (the median by which the solid metals' calculated surface energies exceed their liquids' measured surface tensions), were 1.3 J/m² too high on average, and their differences hardly beat predicting none (1.15 against 1.26 J/m²). The work functions of 41 faces, nearly all of elements, were 0.31 eV off, and 0.11 eV too low on average. Works between other compounds, and the distance, are unchecked. About a fifth of the library was added after this comparison: most of its magnets, ordered alloys and semimetals, every crystal of over 24 atoms, and those with Pr, Nd or a noble gas.", "properties": {"work of separation": {"bar": "missed, with an error in a change of 1.18 J/m², against a bar of 0.45 and 1.44 for predicting no change", "least_change_taken_as_resolved": "1.45 J/m²"}, "contact potential": {"bar": "missed, with an error in a change of 0.41 eV, against a bar of 0.30 and 0.82 for predicting no change", "least_change_taken_as_resolved": "0.45 eV"}}}, "warnings": ["Nothing tests how far the two crystals would react in time, or whether this interface could be grown. Other faces, endings or oxygen contents can give very different values."], "substrate": {"formula": "ScAl3", "space_group": "Pm-3m", "lattice_lengths_A": [4.079, 4.079, 4.079], "face": "(100)", "cells_in_the_ending": 1, "outer_planes_before_relaxing": "Al₂, ScAl at 2.0 Å", "on_the_relaxed_bare_face": "each element's outermost atom lies at a depth of 0.0 Å for Al and 2.1 Å for Sc", "bare_work_function_eV": 4.44}, "film": {"formula": "HfN", "space_group": "Fm-3m", "lattice_lengths_A": [4.514, 4.514, 4.514], "face": "(100)", "cells_in_the_ending": 1, "outer_planes_before_relaxing": "HfN, HfN at 2.3 Å", "on_the_relaxed_bare_face": "each element's outermost atom lies at a depth of 0.0 Å for N and 0.2 Å for Hf", "note": "The lattice lengths are the unstrained crystal's, and the bare levels the strained film's.", "bare_work_function_eV": 2.18}, "fit": "8 cells of HfN(100) on 5 of ScAl₃(100), with [010] along [012], in 83.2 Å² and 156 atoms; the film is strained by +1.0% and +1.0% in the plane and −0.1% along its normal", "values": {"work_of_separation_J_per_m2": 1.92, "shortest_distance_across_A": 2.32, "contact_potential_eV": -2.27}, "standard_errors": {}, "definitions": {"work_of_separation_J_per_m2": "The energy to part the interface into two relaxed slabs, with the film still strained.", "shortest_distance_across_A": "The shortest distance between an atom of the substrate and one of the film.", "contact_potential_eV": "The film's work function less the substrate's, on the bare faces that join."}, "search": ["the learned potential PET-MAD, with D3's dispersion, relaxed 32 placings of 2 pairs of endings, and has a work of separation of 1.84 J/m² for this one", "ScAl₃ ends, before relaxing and in one cell of its face, in Al₂, ScAl at 2.0 Å", "HfN ends, before relaxing and in one cell of its face, in HfN, HfN at 2.3 Å"], "other_endings": ["in the same DFT with ScAl₃ ending in ScAl, Al₂ at 2.0 Å, which ranks 0.18 J/m² behind: contact potential −1.60 eV and work of separation 1.74 J/m², with a bare work function of 3.77 eV for ScAl₃ and N–Al nearest across (its joined cell's furthest atom, of Al, moved 0.81 Å)"], "bonding": "shortest distance across 2.32 Å (N–Al, the film's atom first); contacts within 1.17 times their covalent radii and 0.7 Å of both atoms' shortest: Hf–Al 19.2 per nm² at 2.85–3.43 Å", "structure": {"cell_A": [[4.079, 8.159, 0.0], [-8.159, 4.079, 0.0], [0.0, 0.0, 38.4]], "symbols": "Sc Al Al Al Sc Al Al Al Sc Al Al Al Sc Al Al Al Sc Al Al Al Sc Al Al Al Sc Al Al Al Sc Al Al Al Sc Al Al Al Sc Al Al Al Sc Al Al Al Sc Al Al Al Sc Al Al Al Sc Al Al Al Sc Al Al Al Hf N Hf N Hf N Hf N Hf N Hf N Hf N Hf N Hf N Hf N Hf N Hf N Hf N Hf N Hf N Hf N Hf N Hf N Hf N Hf N Hf N Hf N Hf N Hf N Hf N Hf N Hf N Hf N Hf N Hf N Hf N Hf N Hf N Hf N Hf N Hf N Hf N Hf N Hf N Hf N Hf N Hf N Hf N Hf N Hf N Hf N Hf N Hf N", "substrate_atoms": 60, "positions_from_the_learned_potential_A": [[-4.08, 4.08, 7.07], [-2.04, 6.12, 7.05], [-4.08, 6.12, 9.08], [-2.04, 4.09, 9.08], [-4.08, 4.08, 11.16], [-2.04, 6.12, 11.15], [-4.09, 6.12, 13.2], [-2.04, 4.08, 13.2], [-4.04, 4.07, 15.24], [-2.05, 6.14, 15.29], [-4.06, 6.17, 17.26], [-2.03, 4.08, 17.77], [-4.08, 8.16, 7.07], [-2.04, 10.2, 7.05], [-4.08, 10.2, 9.08], [-2.04, 8.17, 9.08], [-4.08, 8.16, 11.16], [-2.04, 10.2, 11.15], [-4.08, 10.2, 13.2], [-2.06, 8.14, 13.17], [-4.07, 8.2, 15.23], [-2.01, 10.2, 15.28], [-4.07, 10.19, 17.77], [-1.96, 8.18, 17.25], [-0.0, 0.0, 7.07], [-6.12, 6.12, 7.05], [0.0, 2.04, 9.08], [-6.12, 4.09, 9.08], [-0.0, 0.0, 11.16], [-6.12, 6.12, 11.15], [0.01, 2.04, 13.2], [-6.12, 4.1, 13.2], [-4.09, 12.2, 15.23], [-6.12, 6.12, 15.3], [-0.02, 1.99, 17.26], [-6.07, 4.05, 17.26], [-0.0, 4.08, 7.07], [2.04, 6.12, 7.05], [0.0, 6.12, 9.08], [2.04, 4.09, 9.08], [-0.0, 4.08, 11.16], [2.04, 6.12, 11.15], [0.02, 6.1, 13.17], [-6.12, 8.14, 13.2], [-0.04, 4.09, 15.23], [2.02, 6.11, 15.29], [-0.02, 6.2, 17.26], [1.99, 4.1, 17.26], [-0.0, 8.16, 7.07], [-2.04, 2.04, 7.05], [-4.08, 2.04, 9.08], [2.04, 8.17, 9.08], [-0.0, 8.16, 11.16], [-2.04, 2.04, 11.15], [-4.1, 2.06, 13.17], [2.06, 8.18, 13.17], [0.0, 8.16, 15.07], [-2.03, 2.02, 15.29], [0.02, 10.11, 17.25], [1.97, 8.14, 17.26], [-2.03, 4.07, 31.16], [-4.07, 5.09, 31.35], [-4.07, 5.09, 29.0], [-2.03, 4.07, 29.03], [-2.04, 4.07, 26.76], [-4.08, 5.09, 26.76], [-4.07, 5.08, 24.51], [-2.04, 4.07, 24.5], [-2.04, 4.07, 22.24], [-4.07, 5.08, 22.18], [-4.16, 5.03, 19.9], [-2.03, 4.07, 19.91], [0.01, 8.15, 31.16], [-2.03, 9.17, 31.35], [-2.03, 9.17, 29.0], [0.01, 8.15, 29.03], [0.0, 8.15, 26.76], [-2.04, 9.17, 26.76], [-2.04, 9.17, 24.51], [0.0, 8.15, 24.55], [0.0, 8.15, 22.29], [-2.04, 9.17, 22.19], [-1.95, 9.24, 19.92], [0.0, 8.14, 20.14], [-1.01, 1.01, 31.16], [-3.05, 2.03, 31.35], [-3.05, 2.03, 29.0], [-1.01, 1.01, 29.03], [-1.02, 1.01, 26.76], [-3.06, 2.03, 26.76], [-3.05, 2.03, 24.51], [-1.01, 1.01, 24.54], [-1.02, 1.0, 22.28], [-3.05, 2.03, 22.19], [-2.98, 1.94, 19.92], [-1.01, 0.99, 20.13], [-6.11, 6.11, 31.16], [0.01, 3.05, 31.35], [0.01, 3.05, 29.0], [-6.11, 6.11, 29.03], [-6.12, 6.11, 26.76], [0.0, 3.05, 26.76], [0.0, 3.05, 24.51], [-6.12, 6.11, 24.55], [-6.12, 6.1, 22.3], [-0.0, 3.05, 22.18], [0.08, 3.1, 19.91], [-6.12, 6.1, 20.15], [1.03, 5.09, 31.16], [-1.01, 6.11, 31.35], [-1.01, 6.11, 29.0], [1.03, 5.09, 29.03], [1.02, 5.09, 26.76], [-1.02, 6.11, 26.76], [-1.02, 6.11, 24.51], [1.02, 5.09, 24.53], [1.02, 5.08, 22.28], [-1.03, 6.1, 22.19], [-1.09, 6.19, 19.92], [1.01, 5.08, 20.13], [-4.07, 10.19, 31.16], [2.05, 7.13, 31.35], [2.05, 7.13, 29.0], [-4.07, 10.19, 29.03], [-4.08, 10.19, 26.76], [2.04, 7.13, 26.76], [2.04, 7.12, 24.51], [-4.08, 10.19, 24.5], [-4.08, 10.19, 22.24], [2.05, 7.12, 22.19], [1.96, 7.05, 19.92], [-4.07, 10.18, 19.91], [-5.09, 3.05, 31.16], [-7.13, 4.07, 31.35], [-7.13, 4.07, 29.0], [-5.09, 3.05, 29.03], [-5.1, 3.05, 26.76], [-7.14, 4.07, 26.76], [-7.14, 4.07, 24.51], [-5.09, 3.05, 24.54], [-5.09, 3.05, 22.28], [-7.14, 4.06, 22.18], [-7.19, 4.14, 19.91], [-5.08, 3.05, 20.13], [-3.05, 7.13, 31.16], [-5.09, 8.15, 31.35], [-5.09, 8.15, 29.0], [-3.05, 7.13, 29.03], [-3.06, 7.13, 26.76], [-5.1, 8.15, 26.76], [-5.09, 8.15, 24.51], [-3.05, 7.13, 24.54], [-3.06, 7.13, 22.28], [-5.09, 8.15, 22.18], [-5.04, 8.06, 19.91], [-3.06, 7.14, 20.13]], "relaxed_positions_A": [[-4.08, 4.08, 7.07], [-2.04, 6.12, 7.05], [-4.08, 6.12, 9.08], [-2.04, 4.09, 9.08], [-4.08, 4.08, 11.16], [-2.04, 6.12, 11.15], [-4.09, 6.12, 13.21], [-2.04, 4.08, 13.2], [-4.04, 4.06, 15.24], [-2.05, 6.13, 15.29], [-4.09, 6.18, 17.29], [-2.04, 4.08, 17.66], [-4.08, 8.16, 7.07], [-2.04, 10.2, 7.05], [-4.08, 10.2, 9.08], [-2.04, 8.17, 9.08], [-4.08, 8.16, 11.16], [-2.04, 10.2, 11.15], [-4.08, 10.2, 13.2], [-2.05, 8.15, 13.18], [-4.06, 8.19, 15.24], [-2.03, 10.21, 15.29], [-4.08, 10.19, 17.66], [-1.95, 8.14, 17.26], [-0.0, 0.0, 7.07], [-6.12, 6.12, 7.05], [0.0, 2.04, 9.08], [-6.12, 4.09, 9.08], [-0.0, 0.0, 11.16], [-6.12, 6.12, 11.15], [0.01, 2.04, 13.21], [-6.11, 4.09, 13.21], [-4.1, 12.2, 15.24], [-6.12, 6.12, 15.31], [0.01, 1.98, 17.29], [-6.06, 4.09, 17.29], [-0.0, 4.08, 7.07], [2.04, 6.12, 7.05], [0.0, 6.12, 9.08], [2.04, 4.09, 9.08], [-0.0, 4.08, 11.16], [2.04, 6.12, 11.15], [0.01, 6.11, 13.18], [-6.12, 8.15, 13.21], [-0.03, 4.1, 15.24], [2.03, 6.11, 15.29], [0.02, 6.2, 17.26], [1.98, 4.07, 17.29], [-0.0, 8.16, 7.07], [-2.04, 2.04, 7.05], [-4.08, 2.04, 9.08], [2.04, 8.17, 9.08], [-0.0, 8.16, 11.16], [-2.04, 2.04, 11.15], [-4.09, 2.06, 13.18], [2.05, 8.17, 13.18], [0.0, 8.16, 15.11], [-2.03, 2.03, 15.29], [-0.02, 10.11, 17.26], [1.96, 8.18, 17.27], [-2.03, 4.07, 31.18], [-4.07, 5.09, 31.37], [-4.07, 5.09, 29.03], [-2.03, 4.07, 29.05], [-2.04, 4.07, 26.78], [-4.08, 5.09, 26.78], [-4.06, 5.09, 24.53], [-2.04, 4.07, 24.56], [-2.04, 4.07, 22.29], [-4.07, 5.09, 22.19], [-4.15, 5.06, 19.91], [-2.04, 4.07, 19.99], [0.01, 8.15, 31.18], [-2.03, 9.17, 31.37], [-2.03, 9.17, 29.03], [0.01, 8.15, 29.05], [0.0, 8.15, 26.78], [-2.04, 9.17, 26.78], [-2.05, 9.18, 24.53], [0.0, 8.15, 24.59], [0.0, 8.15, 22.31], [-2.03, 9.18, 22.21], [-1.97, 9.23, 19.94], [0.0, 8.15, 20.15], [-1.01, 1.01, 31.18], [-3.05, 2.03, 31.37], [-3.05, 2.03, 29.03], [-1.01, 1.01, 29.05], [-1.02, 1.01, 26.78], [-3.06, 2.03, 26.78], [-3.05, 2.05, 24.53], [-1.02, 1.01, 24.58], [-1.01, 1.01, 22.3], [-3.05, 2.02, 22.21], [-3.0, 1.96, 19.94], [-1.02, 0.98, 20.16], [-6.11, 6.11, 31.18], [0.01, 3.05, 31.37], [0.01, 3.05, 29.03], [-6.11, 6.11, 29.05], [-6.12, 6.11, 26.78], [0.0, 3.05, 26.78], [-0.01, 3.05, 24.53], [-6.12, 6.11, 24.6], [-6.12, 6.11, 22.32], [-0.0, 3.04, 22.2], [0.07, 3.08, 19.92], [-6.12, 6.11, 20.19], [1.03, 5.09, 31.18], [-1.01, 6.11, 31.37], [-1.01, 6.11, 29.03], [1.03, 5.09, 29.05], [1.02, 5.09, 26.78], [-1.02, 6.11, 26.78], [-1.03, 6.09, 24.53], [1.02, 5.09, 24.58], [1.02, 5.08, 22.3], [-1.03, 6.12, 22.21], [-1.08, 6.17, 19.94], [0.99, 5.09, 20.16], [-4.07, 10.19, 31.18], [2.05, 7.13, 31.37], [2.05, 7.13, 29.03], [-4.07, 10.19, 29.05], [-4.08, 10.19, 26.78], [2.04, 7.13, 26.78], [2.06, 7.12, 24.53], [-4.08, 10.19, 24.56], [-4.08, 10.19, 22.29], [2.03, 7.12, 22.21], [1.98, 7.07, 19.94], [-4.08, 10.19, 19.99], [-5.09, 3.05, 31.18], [-7.13, 4.07, 31.37], [-7.13, 4.07, 29.03], [-5.09, 3.05, 29.05], [-5.1, 3.05, 26.78], [-7.14, 4.07, 26.78], [-7.14, 4.06, 24.53], [-5.09, 3.05, 24.58], [-5.09, 3.06, 22.3], [-7.13, 4.07, 22.2], [-7.17, 4.14, 19.92], [-5.06, 3.05, 20.16], [-3.05, 7.13, 31.18], [-5.09, 8.15, 31.37], [-5.09, 8.15, 29.03], [-3.05, 7.13, 29.05], [-3.06, 7.13, 26.78], [-5.1, 8.15, 26.78], [-5.09, 8.16, 24.53], [-3.06, 7.13, 24.58], [-3.06, 7.13, 22.3], [-5.1, 8.15, 22.19], [-5.06, 8.08, 19.91], [-3.06, 7.16, 20.16]], "largest_force_eV_per_A": 0.072}, "run_times": ["structure search with the learned potential PET-MAD and D3 (156 atoms): 180 s on 16 vCPUs (Intel Xeon).", "r²SCAN+rVV10 relaxation of a slab in our DFT code, 5 runs (60 to 156 atoms): 32 to 514 s each on 16 vCPUs (AMD EPYC, Intel Xeon).", "r²SCAN+rVV10 single point of a slab in our DFT code, 5 runs (60 to 156 atoms): 14 to 347 s each on 16 vCPUs (AMD EPYC, Intel Xeon)."]}